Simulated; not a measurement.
{"formula": "Sr3CaIr2O9", "space_group": "P2_1/c", "property": "surface energy and work function", "of": {"face": "(1 0 1)", "terminations": ["half a plane of O, with Sr2O0.5 (out of Sr3O) at 0.18 Å and O at 0.37 Å beneath it as cut", "SrO0.5 (out of Sr3O), with half a plane of O at 0.19 Å and 3 O at 1.75 Å beneath it as cut"]}, "method": {"name": "r²SCAN on a slab", "program": "dft", "known_error": "In our r²SCAN tests on four faces of Fe and Ni, work functions were 0.25 to 1.0 eV too low, and Fe's mean surface energy matched measurement; other magnets' are untested."}, "notes": ["The slab was started in the crystal's magnetic order, and no other was tried at the face.", "The surface stress is rough: in our test on one face of a metal, it went from 0.8 to 1.9 N/m with the mesh and the thickness.", "The moments are sizes, for each element's outermost atoms, however deep those lie. Each is within a sphere whose radius is about 0.4 of its atom's shortest bond, so a change in that bond at the face changes the value by that alone.", "The cut isn't flat, but goes round some atoms.", "The cut breaks 19.4 Sr–O (2.53 to 3.14 Å), 3.1 Ca–O (2.23 Å) and 3.1 Ir–O (1.92 to 2.03 Å) bonds per nm², besides 2.0 Sr–O (3.23 Å) contacts, for the two new faces together.", "The slab's two sides differ, so its energy and stress are their means, and any pair of numbers is in the order of the terminations.", "The slab is bare and stoichiometric. A learned potential (PET-OMat) chose its cut and starting positions, from which r²SCAN relaxed it, with its middle held. A reconstruction may have been missed, and no other thickness was tried.", "The values leave out spin–orbit coupling.", "The remaining notes are on the crystal's structure and ground state.", "Without a U, r²SCAN can turn an insulating oxide or halide with moments into a metal.", "The magnetic orders were compared without spin–orbit coupling, which is strong on Ir, and can change which is lowest.", "r²SCAN can give a metal moments that are too large, or that the real one lacks, and can choose the wrong order."], "caution": "The crystal's structure or ground state is in some doubt; see the notes after the results.", "values": {"mean_surface_energy_J_per_m2": 1.18, "work_function_eV": [3.02, 3.16], "mean_tensile_surface_stress_averaged_over_directions_N_per_m": 0.6, "outer_atoms_move_out_from_slab_middle_A": [{"O": 0.01}, {"Sr": -0.34, "O": -0.09}], "moment_within_spheres_of_topmost_atoms_μB": [{"Ir": 0.76}, {"Ir": {"least": 0.34, "greatest": 0.91}}], "their_moment_within_spheres_in_the_crystal_μB": [{"Ir": 0.82}, {"Ir": 0.82}]}, "structure": {"cell": {"a": 13.998, "b": 5.72, "c": 9.877, "beta": 89.95}, "sites": [["Sr", "4e", 0.0789, 0.034, 0.6686], ["Sr", "4e", 0.2521, 0.5342, 0.496], ["Sr", "4e", 0.4168, 0.0318, 0.3339], ["Ca", "2a", 0, 0, 0], ["Ca", "2b", 0.5, 0, 0], ["Ir", "4e", 0.1717, 0.5013, 0.8315], ["Ir", "4e", 0.3276, 0.0024, 0.665], ["O", "4e", 0.0712, 0.1971, 0.3986], ["O", "4e", 0.0947, 0.7308, 0.3744], ["O", "4e", 0.1147, 0.0125, 0.1559], ["O", "4e", 0.2255, 0.512, 0.0221], ["O", "4e", 0.2497, 0.2158, 0.7852], ["O", "4e", 0.2749, 0.7148, 0.7605], ["O", "4e", 0.3832, 0.2321, 0.0774], ["O", "4e", 0.4056, 0.6983, 0.0548], ["O", "4e", 0.4272, 0.0117, 0.799]], "relaxed_in": "r²SCAN", "starting_structure": "a measured one from the Crystallography Open Database", "slab": {"atoms": 120, "thickness_A": 16.1, "surface_cell": {"a": 5.72, "b": 17.13, "gamma": 90.0}}}, "ground_state": {"method": "r²SCAN", "program": "dft", "energy_above_hull_meV_per_atom": 6, "magnetic_order": "ferromagnetic", "kind_of_order_is_decided_in_this_method": false}, "notes_on_the_results": {"notes": ["Another cut of this face gives 1.22 J/m², as the mean of its two sides.", "The remaining notes are on the crystal's structure and ground state.", "The magnetic order is undecided, since the lowest states are too close to rank with confidence.", "By the formula's charges, its Ir has four 5d electrons, and in an octahedron spin–orbit coupling usually leaves such an ion with no moment (J = 0). So the real crystal may well have no moments on Ir, and no order of them. In our tests K₂OsBr₆ and Ba₂YIrO₆ kept their moments even with the coupling, though both are really non-magnetic (Warzanowski et al., doi:10.1103/PhysRevB.108.125120, 2023; and Hammerath et al., arXiv:1707.06027, 2017)."]}, "run_times": {"this_property": ["The learned potential PET-OMat, first guess at the structure, which DFT may not use (60 atoms): 13 s on 4 vCPUs (AMD EPYC).", "The learned potential PET-OMat, screening and relaxations of candidate slabs, 5 runs: from 11 s (at most 96 atoms) to 11 min (at most 164 atoms, 7 faces) on 16 vCPUs, summing to 17 min.", "r²SCAN relaxation in a fixed cell, 2 runs (120 atoms, 21 k-points, spin-polarised, cell with vacuum): 12 min (7 steps) and 48 min (14 steps) on 32 vCPUs.", "r²SCAN relaxation in a fixed cell, 5 runs (spin-polarised, cell with vacuum): from 3.0 min (60 atoms, 28 k-points, 6 steps) to 17 min (120 atoms, 21 k-points, 9 steps) on 16 vCPUs, summing to 47 min.", "r²SCAN single point, 2 runs (120 atoms, 40 k-points, spin-polarised, cell with vacuum): 18 to 20 min each on 32 vCPUs (Intel Xeon).", "r²SCAN single point, 8 runs (spin-polarised): from 3.4 min (60 atoms, 300 k-points) to 16 min (120 atoms, 40 k-points, cell with vacuum) on 16 vCPUs, summing to 60 min.", "Together these used 85 vCPU-hours.", "These runs were for 7 cuts of its faces together."]}}